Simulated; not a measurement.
{"formula": "DyIr2Si2", "space_group": "P4/nmm", "property": "electric field gradients and quadrupole couplings", "method": {"name": "r²SCAN", "program": "our DFT code", "known_error": "In our tests on 74 crystals, 83 quadrupole couplings of various elements lay typically 10% from the measured ones, and within 25% four times in five, though small ones can be far off."}, "notes": ["The gradients are for atoms at rest. Vzz is the tensor's principal value of largest size. A coupling is the size of eQVzz/h, for the isotope's tabulated quadrupole moment Q (Stone, IAEA, INDC(NDS)-0833, 2021). A site's number counts its element's sites in the structure's order. The gradients are calculated with harder PAW data than usual, which can change the gradients at elements other than Ir by about a tenth.", "Spin–orbit coupling is left out, which can move the gradients at and beside Ir. In our tests it moved some heavy elements' by next to nothing, and Bi's in Bi₂Se₃ by over half.", "In our tests on five metals of lanthanides with 4f in the core, each relaxed in both codes, our DFT code's and VASP's gradients at atoms other than the lanthanide and Pt differed by up to a quarter, and small ones and their asymmetries by more.", "Any hyperfine field from the 4f moments of Dy is left out.", "The remaining notes are on the crystal's structure and ground state.", "A real form can lie above another if it is made at high pressure or temperature. DFT can also misrank two forms, as r²SCAN puts rutile above anatase, and hcp Co above bcc.", "Dy is calculated as trivalent, with its 4f electrons held in the core, so their moment and levels are left out. Its PAW file is pslibrary's, regenerated with an added f projector that was set by agreement with VASP.", "The ground state's values with spin–orbit coupling are our DFT code's without it, plus the changes that VASP finds in r²SCAN, since our DFT code can't add it with our PAW files that hold 4f electrons in the core."], "caution": "Some of these results are doubtful; see the notes after them.", "structure": {"origin_choice": 2, "cell": {"a": 4.105, "c": 9.796}, "sites": [["Dy", "2c", 0.25, 0.25, 0.2541], ["Ir", "2a", 0.75, 0.25, 0], ["Ir", "2c", 0.25, 0.25, 0.629], ["Si", "2b", 0.75, 0.25, 0.5], ["Si", "2c", 0.25, 0.25, 0.8694]], "relaxed_in": "r²SCAN", "starting_structure": "a calculated one from the Materials Project"}, "values": {"sites": {"Dy": {"Vzz_1e21_V_per_m2": null}, "Si1": {"Vzz_1e21_V_per_m2": -1.49, "asymmetry": 0.0}, "Si2": {"Vzz_1e21_V_per_m2": -2.18, "asymmetry": 0.0}}}, "ground_state": {"method": "r²SCAN", "program": "our DFT code", "energy_above_hull_meV_per_atom": 29, "magnetic_order_without_4f_moments": "none"}, "notes_on_the_results": {"notes": ["In 10²¹ V/m², Vzz comes out as +7.64 (asymmetry 0.00) at Dy. That isn't given as a value, since the 4f electrons are frozen as a round shell, which leaves out their own gradient.", "At Ir2, a coarser mesh of k-points changes the gradient by 24%.", "By Löwdin's projections, Ir1's d orbitals hold 8.10 electrons, and dxy + dx²−y² − (dxz + dyz)/2 − dz² is −0.20, with z along the axis of Vzz; Ir2's d orbitals hold 8.15 electrons, and dxy + dx²−y² − (dxz + dyz)/2 − dz² is −0.02, with z along the axis of Vzz. These counts move charge from anions to cations, so they compare only between sites with like neighbours, and to about 0.03 electron. A positive imbalance makes Vzz more positive, but uneven p orbitals, which aren't counted, often outweigh it.", "The gradient at Ir1 and Ir2 is less sure than the known error says. In our repeats of gradients over 0.3 × 10²¹ V/m² that passed our other checks, our DFT code's and VASP's sizes differed by over a quarter at 17 of 48 sites of Ni and 12 of 44 of Ir, against 4% of all others.", "At Si1 and Si2, a coarser mesh of k-points may change the gradient by up to a quarter, or by 0.04 × 10²¹ V/m² where it is small.", "The remaining notes are on the crystal's structure and ground state.", "The crystal lies 29 meV per atom above another structure of this formula, one from the Materials Project in space group I4/mmm."]}, "run_times": {"this_property": ["Our DFT code, r²SCAN single point with electric field gradients (10 atoms, 2,352 k-points, 800 eV cutoff): 37 s on 16 vCPUs (AMD EPYC).", "Our DFT code, r²SCAN single point with electric field gradients (10 atoms, 1,152 k-points, 800 eV cutoff): 77 s on 4 vCPUs (AMD EPYC).", "Our DFT code, r²SCAN single point (10 atoms, 576 k-points): 20 s on 4 vCPUs (AMD EPYC).", "Together these used 16 vCPU-minutes."]}}